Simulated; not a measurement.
{"series": "The resistivity of foreign atoms on the Al site 4c of Al3Zr", "what_changes": "the foreign element", "about": "These values are gathered from the members' own records, and the series may have further members that aren't given here. A pair of members is compared in the methods that have both. The methods disagree on it if two put it in opposite orders, each by more than any stated margin, and it's otherwise too close to tell if one is within that margin. Signs are counted likewise. A percentage is null where the mean size is within the margin. Agreement between methods doesn't show that they're right.", "quantities": [{"quantity": "the added resistivity in the dilute limit, in µΩ·cm per at.%, as a mean over directions", "methods_and_checks": ["The cold residual resistivity of a lone relaxed defect, by plane-wave PAW DFT, with no spin–orbit coupling. This method passed its lab check on elemental metals. The main method differed from the measured residual resistivities of 67 solutes and vacancies, in 12 elemental metals, by 30% on average, where our limit for passing is 35%. The 6 vacancies were off by a factor of 1.6 on average (5 too high), and the 12 solutes in cobalt by a factor of 1.6 on average (11 too low). The worst was a magnetic solute, too low by a factor of 4.9 in r²SCAN, but within a quarter in three other functionals. The main method differed from 6 less certain values, among them Ru's only two, by a factor of 2.3 on average. We found no measurement for Rh, Ir or a compound."], "members": [{"member": "H bound to a vacancy on the Al site 4c", "r²SCAN": 13.3, "PBEsol": 12.5, "RPBE": 13.0, "LAK": 13.4}, {"member": "C bound to a vacancy on the Al site 4c", "r²SCAN": 20.8, "PBEsol": 19.3, "RPBE": 19.9, "LAK": 21.6}, {"member": "N bound to a vacancy on the Al site 4c", "r²SCAN": 28.2, "PBEsol": 26.2, "RPBE": 27.2, "LAK": 29.2}, {"member": "O bound to a vacancy on the Al site 4c", "r²SCAN": 45.2, "PBEsol": 45.0, "RPBE": 46.0, "LAK": 45.3}, {"member": "F bound to a vacancy on the Al site 4c", "r²SCAN": 38.6, "PBEsol": 38.2, "RPBE": 38.8, "LAK": 38.7}, {"member": "Mg", "r²SCAN": 2.71, "PBEsol": 2.64, "RPBE": 2.69, "LAK": 2.77}, {"member": "Si", "r²SCAN": 1.68, "PBEsol": 1.65, "RPBE": 1.71, "LAK": 1.75}, {"member": "Cl", "r²SCAN": 33.2, "PBEsol": 32.1, "RPBE": 34.2, "LAK": 34.7}, {"member": "Ti", "note": "It has a moment only in r²SCAN, and r²SCAN tends to overstate metals' moments.", "r²SCAN": 25.0, "PBEsol": 48.3, "RPBE": 47.3}, {"member": "Co", "note": "Its final runs have a smearing of 0.03 eV, in place of our usual 0.1, unless this note says otherwise. The functionals differ widely here. A magnetic defect's scattering depends on how near each puts its spin-split levels to the Fermi level, so the first one's value is no surer than the others'.", "r²SCAN": 12.4, "PBEsol": 35.3, "RPBE": 31.5}, {"member": "Ni", "note": "The small cell's value is 17% higher, so the large one's may not have converged.", "r²SCAN": 13.7, "PBEsol": 13.4, "RPBE": 13.4, "LAK": 13.9}, {"member": "Ru", "r²SCAN": 49.2, "PBEsol": 49.1, "RPBE": 49.2, "LAK": 48.8}, {"member": "W", "r²SCAN": 37.5, "PBEsol": 40.1, "RPBE": 39.6, "LAK": 34.8}], "agreement": {"margin": 0.1, "PBEsol against r²SCAN": {"on_each_member's_sign": {"agree": 13, "disagree": 0}, "on_each_pair's_order": {"agree": 67, "disagree": 11}, "mean_difference": 3.25, "mean_absolute_difference_as_percent_of_the_mean_size": 17.2, "mean_absolute_difference_in_changes_between_members_as_percent_of_their_mean_size": 40.4}, "RPBE against r²SCAN": {"on_each_member's_sign": {"agree": 13, "disagree": 0}, "on_each_pair's_order": {"agree": 68, "disagree": 10}, "mean_difference": 3.31, "mean_absolute_difference_as_percent_of_the_mean_size": 14.9, "mean_absolute_difference_in_changes_between_members_as_percent_of_their_mean_size": 35.4}, "LAK against r²SCAN": {"on_each_member's_sign": {"agree": 11, "disagree": 0}, "on_each_pair's_order": {"agree": 54, "disagree": 0, "too_close_to_tell": 1}, "mean_difference": 0.0755, "mean_absolute_difference_as_percent_of_the_mean_size": 2.5, "mean_absolute_difference_in_changes_between_members_as_percent_of_their_mean_size": 5.4}}}]}